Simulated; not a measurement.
{"formula": "Cd3Mn5Cl16", "space_group": "Cm", "property": "relaxed structure and formation energy", "method": {"name": "r²SCAN+U (U = 1.7 eV on Mn)", "program": "dft", "known_error": "On oxides and halides with a U in our tests, it missed measured formation enthalpies by 0.03 eV per atom and volumes by 1% on average. Its competing phases and elements may have used any of our builds. Put on one zero, their energies agreed within 0.13 meV per atom in nine of ten, but about one magnetic run in fifty ended in another state."}, "notes": ["A learned potential took the relaxation's first steps, and DFT finished it. No distortion of lower symmetry was looked for, except any that an order of spins or orbitals brings, so the crystal may be unstable against one.", "The hull is built from a list of measured and predicted phases of these elements, in the same method. Most of those were relaxed by a learned potential and then loosely by DFT, which in a few left the potential's cell as it was.", "The energies of the metals with a U, and of O₂, F₂ and Cl₂, each have a shift that is fitted to measured formation enthalpies.", "A label such as Cd1 counts that element's sites, in the structure's order.", "The formation energy is relative to hcp Cd, Mn's fitted energy and Cl₂'s fitted energy.", "Our list of phases has no other structure of this formula, so none was compared.", "In our tests on five chlorides and bromides, the gap in r²SCAN with a U was up to 1.5 eV too narrow.", "r²SCAN+U can choose the wrong magnetic order, or give one to a crystal that really has none."], "values": {"formation_energy_eV_per_atom": -1.524, "energy_above_hull_meV_per_atom": 10, "band_gap_eV": 3.71, "gap_is_direct": true, "least_direct_gap_eV": 3.71, "density_g_per_cm3": 3.36, "volume_Å3_per_atom": 24.27, "magnetic_order": "ferrimagnetic", "kind_of_order_is_decided_in_this_method": true, "net_moment_μB_per_formula_unit": 5.0, "dimensions_of_bonding": 3, "is_polar": true, "nearest_neighbours_Å": {"Mn–Cl": 2.54, "Cd–Cl": 2.62}, "neighbours": {"Cd1 and Cd2": "6 Cl at 2.62 to 2.66 Å [CdCl₆ octahedron, angles 84 to 96°]", "Mn1, Mn2, Mn3 and Mn4": "6 Cl at 2.54 to 2.58 Å [MnCl₆ octahedron, angles 84 to 95°]", "Cl1, Cl3, Cl5 and Cl6": "1 Mn at 2.54 to 2.58 Å and 2 Cd at 2.62 to 2.63 Å", "Cl2, Cl8, Cl11 and Cl12": "2 Mn at 2.55 to 2.57 Å and 1 Cd at 2.62 to 2.66 Å", "Cl4 and Cl7": "3 Mn at 2.56 to 2.58 Å", "Cl9 and Cl10": "2 Mn at 2.56 to 2.58 Å and 1 Cd at 2.64 to 2.65 Å"}, "shortest_distances_of_other_pairs_Å": {"Mn–Mn": 3.73, "Cd–Cd": 3.73, "Cd–Mn": 3.73}, "lowest_mixture_of_other_formulas": [{"formula": "MnCl2", "space_group": "R-3m", "share_of_atoms": 0.625, "formation_energy_eV_per_atom": -1.637, "structure_is_from": "the Materials Project"}, {"formula": "CdCl2", "space_group": "R-3m", "share_of_atoms": 0.375, "formation_energy_eV_per_atom": -1.362, "structure_is_from": "the Materials Project"}], "energy_above_that_mixture_meV_per_atom": 10}, "structure": {"cell": {"a": 13.087, "b": 7.537, "c": 11.809, "beta": 90.5}, "sites": [["Cd", "2a", 0, 0, 0], ["Cd", "4b", 0.0844, 0.2526, 0.5001], ["Mn", "2a", 0.3373, 0, 0.5014], ["Mn", "2a", 0.4998, 0, 0.7675], ["Mn", "2a", 0.8332, 0, 0.2648], ["Mn", "4b", 0.2528, 0.2526, 0.0004], ["Cl", "2a", 0.0012, 0, 0.3762], ["Cl", "2a", 0.1735, 0, 0.1129], ["Cl", "2a", 0.1738, 0, 0.616], ["Cl", "2a", 0.3354, 0, 0.8852], ["Cl", "2a", 0.4958, 0, 0.3781], ["Cl", "2a", 0.6564, 0, 0.6358], ["Cl", "2a", 0.6809, 0, 0.1276], ["Cl", "2a", 0.8294, 0, 0.8809], ["Cl", "4b", 0.0876, 0.2532, 0.8811], ["Cl", "4b", 0.2553, 0.2493, 0.3818], ["Cl", "4b", 0.4086, 0.2653, 0.131], ["Cl", "4b", 0.4211, 0.2294, 0.6322]], "relaxed_in": "r²SCAN+U (U = 1.7 eV on Mn)", "before_relaxation": {"source": "a calculated one from the Alexandria database", "space_group": "Cm", "cell": {"a": 13.203, "b": 7.589, "c": 11.865, "beta": 90.74}, "sites": [["Cd", "2a", 0, 0, 0], ["Cd", "4b", 0.0859, 0.2528, 0.5008], ["Mn", "2a", 0.3394, 0, 0.5032], ["Mn", "2a", 0.5, 0, 0.7699], ["Mn", "2a", 0.8335, 0, 0.266], ["Mn", "4b", 0.2534, 0.2529, 0.0022], ["Cl", "2a", 0.0013, 0, 0.3765], ["Cl", "2a", 0.1749, 0, 0.1117], ["Cl", "2a", 0.1769, 0, 0.6156], ["Cl", "2a", 0.337, 0, 0.8889], ["Cl", "2a", 0.4954, 0, 0.3798], ["Cl", "2a", 0.6551, 0, 0.6395], ["Cl", "2a", 0.683, 0, 0.129], ["Cl", "2a", 0.8276, 0, 0.8834], ["Cl", "4b", 0.0884, 0.2564, 0.8837], ["Cl", "4b", 0.259, 0.2508, 0.3846], ["Cl", "4b", 0.4067, 0.2672, 0.1328], ["Cl", "4b", 0.4222, 0.2256, 0.6346]]}}, "notes_on_the_results": {"notes": ["Through its 6 Cl, Cd1 shares edges with 5 Mn, and corners with 2 Mn. Through its 6 Cl, Cd2 shares edges with 2 Cd and 3 Mn, and corners with 2 Mn. Through its 6 Cl, each Mn shares edges with 1 to 4 Cd and 1 to 3 Mn, and corners with 0 to 4 Cd and 2 to 4 Mn (Mn–Cl–Mn 130 to 132°).", "Occupations of the d shells' natural orbitals, out of 1 for each spin, with U = 1.7 eV on Mn: Mn1, majority 1.00 × 5 and minority 0.09 × 2, 0.02 × 3; Mn2, majority 1.00 × 4, 0.99 and minority 0.09 × 2, 0.02 × 3; Mn3, majority 1.00 × 3, 0.99 × 2 and minority 0.09 × 2, 0.02 × 3; Mn4, majority 1.00 × 5 and minority 0.09 × 2, 0.02 × 3.", "The band gap is direct, at Γ. Both edges of the gap belong to the majority spin."]}, "run_times": {"relaxation_and_ground_state": ["The learned potential PET-OMat, first guess at the structure, which DFT may not use (24 atoms): 7 s on 4 vCPUs (AMD EPYC).", "r²SCAN+U single point, 43 runs (spin-polarised): from 6 s (24 atoms, 18 k-points, light settings) to 2.4 min (48 atoms, 48 k-points) on 16 vCPUs, summing to 17 min.", "r²SCAN+U single point (24 atoms, 16 k-points, spin-polarised, light settings): 29 s on 4 vCPUs (Intel Xeon).", "r²SCAN+U relaxation (24 atoms, 18 k-points, spin-polarised, 5 steps): 55 s on 16 vCPUs (Intel Xeon).", "r²SCAN+U single point with band energies, 2 runs (24 atoms, 96 k-points, spin-polarised): 26 s (bands at 10 k-points) and 43 s (bands at 44 k-points) on 16 vCPUs (AMD EPYC).", "Together these used 5.2 vCPU-hours."]}}